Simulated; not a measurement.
{"formula": "C12H8CdN2O3S2", "space_group": "P-1", "property": "spin–orbit splittings at the band edges", "method": {"name": "r²SCAN with spin–orbit coupling", "program": "dft", "known_error": "In our tests on 11 semiconductors with no atom heavier than tellurium, r²SCAN's split-off energies were typically 5% under the measured ones (in Carrier and Wei, arXiv:cond-mat/0403409), while its gaps are usually too narrow, and its spin splittings have had only one test against measurement (Sakano et al., arXiv:1205.3005)."}, "notes": ["The bands, and so the gap, were made self-consistent with spin–orbit coupling, with no atom moved.", "The crystal has an inversion, which with time reversal keeps every level twofold, so no band's spins are split.", "Coordinates of k are in the reciprocal axes of the conventional cell.", "The remaining notes are on the crystal's structure and ground state.", "The gap in r²SCAN+rVV10 is typically 20 to 30% too narrow, by our tests."], "values": {"r²SCAN_gap_without_the_coupling_eV": 2.6, "r²SCAN_gap_with_the_coupling_eV": 2.6, "valence_top_at": "near k = (0, 0.42, 0.21)", "conduction_bottom_at": "near k = (−0.41, 0.06, 0.08)", "valence_spin_splitting_meV": 0, "valence_spin_splitting_coefficient_α_eV_Å": 0, "conduction_spin_splitting_meV": 0, "conduction_spin_splitting_coefficient_α_eV_Å": 0}, "structure": {"cell": {"a": 6.395, "b": 9.17, "c": 10.5, "alpha": 76.35, "beta": 83.51, "gamma": 83.22}, "sites": [["N", "2i", 0.2252, 0.1801, 0.3911], ["N", "2i", 0.2383, 0.1159, 0.1491], ["H", "2i", 0.1823, 0.3307, 0.5114], ["H", "2i", 0.2013, 0.1357, 0.718], ["H", "2i", 0.2054, 0.1837, 0.9517], ["H", "2i", 0.2472, 0.919, 0.9164], ["H", "2i", 0.2602, 0.8618, 0.7064], ["H", "2i", 0.3105, 0.7059, 0.105], ["H", "2i", 0.3218, 0.6732, 0.5674], ["H", "2i", 0.3472, 0.6158, 0.3469], ["Cd", "2i", 0.1983, 0.3553, 0.1878], ["C", "2i", 0.2072, 0.2122, 0.5085], ["C", "2i", 0.2182, 0.1011, 0.6253], ["C", "2i", 0.2316, 0.0865, 0.0322], ["C", "2i", 0.2512, 0.952, 0.6184], ["C", "2i", 0.2555, 0.9394, 0.013], ["C", "2i", 0.2553, 0.0344, 0.3825], ["C", "2i", 0.2654, 0.0007, 0.2547], ["C", "2i", 0.2713, 0.9145, 0.4947], ["C", "2i", 0.2894, 0.8204, 0.1182], ["C", "2i", 0.2941, 0.8486, 0.2439], ["C", "2i", 0.3061, 0.7627, 0.4798], ["C", "2i", 0.3186, 0.731, 0.3589], ["O", "2i", 0.1755, 0.6678, 0.8937], ["O", "2i", 0.3355, 0.4111, 0.9735], ["O", "2i", 0.4847, 0.5656, 0.7718], ["S", "2i", 0.0912, 0.454, 0.7526], ["S", "2i", 0.2881, 0.5326, 0.8579]], "relaxed_in": "r²SCAN+rVV10", "starting_structure": "a measured one from the Crystallography Open Database"}, "ground_state": {"method": "r²SCAN+rVV10", "program": "dft", "energy_above_hull_meV_per_atom": 218, "magnetic_order": "none"}, "notes_on_the_results": {"notes": ["Without the coupling, neither edge is a threefold level that lies clear of the other bands, so no split-off energy is given."]}, "run_times": {"this_property": ["r²SCAN single point, 2 runs (56 atoms): 13 s (18 k-points) and 25 s (72 k-points) on 16 vCPUs (AMD EPYC).", "r²SCAN single point with band energies, 2 runs (56 atoms, 18 k-points): 21 s (bands at 52 k-points) and 29 s (bands at 95 k-points) on 16 vCPUs (AMD EPYC).", "r²SCAN+SOC single point with band energies (56 atoms, 18 k-points, with a search for the band edges over many further k-points): 45 s on 16 vCPUs (AMD EPYC).", "Together these used 35 vCPU-minutes."]}}